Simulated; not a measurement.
{"formula": "Sr2NiAgP2", "space_group": "P-6m2", "property": "orbital make-up of the electronic states", "method": {"name": "r²SCAN, with Löwdin's projections of the states", "program": "our DFT code", "known_error": "In our tests on 61 crystals, our DFT code and VASP agreed within 0.05 eV on a centre and 1 point on a share nine times in ten, but another choice of orbitals often changes a share by 10 to 60% of itself, and typically moves a centre by 0.1 eV, or by 0.3 for an early metal's d and 0.7 for a metal's p."}, "notes": ["Our DFT code projects the states on free atoms' orbitals, made orthogonal by Löwdin's method, and our own script averages over energy, so counts and shares are approximate.", "A shell's centre is the mean energy of the middle 80% of its filled states, over all its element's atoms, and its marks are the means around their 10% and 90% points. Its count includes its share of the bonds, so a formally empty shell has one too.", "Energies are from the Fermi level, and states are counted down to −12 eV, or −17 for P 3p. A shell may have gaps between its marks, so its centre is a mean and needn't be a level. Weight in a distant band can pull a mark far out, and the centre too.", "Densities of states are of both spins, and are converged to about 5%, except beside narrow peaks and in dips. Those at the Fermi level are averaged over about 0.1 eV, so beside a steep edge they take in its tail.", "The rest of the states lies in shells that aren't named, such as most elements' outer s, or in no orbital, as between the atoms. Most metals' empty p shells aren't projected on, so their neighbours' counts and shares take in part of that weight.", "The empty d shell of Sr is projected on for the shares, and not for the counts.", "The d shell of Sr is wide enough to take in part of the neighbours' states, so its weight at the Fermi level can be too high."], "values": {"filled_shells": {"Ni 3d": {"electrons_per_atom": 9.0, "centre_eV": -1.14, "lower_mark_eV": -2.7, "upper_mark_eV": -0.4}, "Ag 4d": {"electrons_per_atom": 9.8, "centre_eV": -5.46, "lower_mark_eV": -6.3, "upper_mark_eV": -3.9}, "P 3p": {"electrons_per_atom": 4.5, "centre_eV": -2.67, "lower_mark_eV": -5.2, "upper_mark_eV": -0.7}}, "states_at_the_fermi_level_per_eV_per_atom": 0.34, "mean_states_per_eV_per_atom_in_ranges_from_the_fermi_level": {"−1.5 to 0 eV": 1.18, "−0.3 to 0 eV": 0.78, "0 to 0.3 eV": 0.23, "0 to 1.5 eV": 0.23}, "shares_at_the_fermi_level_percent": {"Ni 3d": 49, "P 3p": 30, "Sr 4d": 12, "Ag 4d": 3, "the rest": 6}, "states_at_the_fermi_level_per_eV_per_atom_of_its_element": {"Sr 4d": 0.12, "Ni 3d": 0.99, "Ag 4d": 0.066, "P 3p": 0.31}}, "structure": {"cell": {"a": 4.15, "c": 8.74}, "sites": [["Sr", "2g", 0, 0, 0.2373], ["Ni", "1c", "1/3", "2/3", 0], ["Ag", "1f", "2/3", "1/3", 0.5], ["P", "1d", "1/3", "2/3", 0.5], ["P", "1e", "2/3", "1/3", 0]], "relaxed_in": "r²SCAN", "starting_structure": "a calculated one from the Open Quantum Materials Database"}, "ground_state": {"method": "r²SCAN", "program": "our DFT code", "energy_above_hull_meV_per_atom": 96, "magnetic_order": "none"}, "notes_on_the_results": {"notes": ["Within 1.5 eV of the Fermi level the density of states, per eV and atom and averaged over about 0.1 eV, is highest (2.61) at −1.15 eV. It stays above half of that from −1.28 to −0.83 eV. Within 1.5 eV of the Fermi level it is lowest (0.11) at +0.80 eV."]}, "run_times": {"this_property": ["Our DFT code, r²SCAN single point with density of states, 2 runs (6 atoms, 400 k-points, 2,592-point k-mesh for the density of states): 37 to 43 s each on 4 vCPUs (AMD EPYC).", "Of these, the runs added for the analysis of the shells (methods run: r²SCAN) used 2.9 vCPU-minutes.", "Of these, the runs added for the analysis of the Fermi level (methods run: r²SCAN) used 2.5 vCPU-minutes.", "A calculation may also rest on runs that weren't added for it."]}}